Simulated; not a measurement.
{"formula": "BaTe", "space_group": "Fm-3m", "property": "core-level shift in X-ray photoemission", "of": {"line": "Ba 3d", "reference": "barium, in space group 229"}, "method": {"name": "r²SCAN without spin–orbit coupling, with a core electron taken out of one atom in a supercell of 32 atoms, and the valence electrons relaxed (ΔSCF). Our own script subtracts the reference crystal's result", "program": "VASP 6.6.1, with our DFT code and pydefect 0.10.1 for a charged supercell's images", "known_error": "In our tests on 31 lines of mostly covalent crystals with a gap and no oxygen or halogen, it missed the measured shifts by 0.3 eV on average, usually too high, and by about 0.9 in diamond, AlN and ZnS, while in ionic oxides most shifts were about 1 eV too high."}, "notes": ["The hole leaves the supercell charged. The screening part includes a correction of +0.35 eV for its periodic images, with the electrons' permittivity of 5.4 that our DFT code gives in r²SCAN.", "Counted from the valence band's top, as the known error's measurements of such crystals are too, a shift tells as much of that top as of the atom's charge. Counted from the Fermi level, as most spectra are, the line would lie higher by up to that top's real distance from the conduction band. The top is r²SCAN's, whose error differs between kinds of state, so a small shift between two crystals with unlike tops may be the functional's.", "If the valence band's top is mainly of the p states of Te, spin–orbit coupling would raise it, and the shift with it, by tenths of an eV.", "A positive shift is a higher binding energy than the reference's. The initial-state part is from the level's depth in the ground state, and the screening part is positive where the hole is screened less well than in the reference. Satellites, vibrations and surfaces are left out.", "The level's depth is from the crystal's own cell, and the screening part from two runs of the supercell with the same settings, with the hole and without. There the hole's atom is a species of its own, and the others may have softer PAW files.", "The reference was calculated at its measured structure.", "The remaining notes are on the crystal's structure and ground state.", "The gap in r²SCAN+rVV10 is typically 20 to 30% too narrow, by our tests.", "With spin–orbit coupling a gap in r²SCAN+rVV10 is usually too narrow, so it needn't be nearer the real one than the gap without."], "structure": {"cell": {"a": 7.016}, "sites": [["Ba", "4a", 0, 0, 0], ["Te", "4b", 0.5, 0.5, 0.5]], "relaxed_in": "r²SCAN+rVV10", "starting_structure": "a measured one from the Crystallography Open Database"}, "values": {"binding_energy_from_the_valence_band_top_eV": 779.56, "binding_energy_shift_eV": -0.94, "initial_state_part_eV": -2.22, "screening_part_eV": 1.28, "counted_from": "the valence band's top", "reference_counted_from": "the Fermi level"}, "ground_state": {"method": "r²SCAN+rVV10", "program": "our DFT code", "energy_above_hull_meV_per_atom": 0, "magnetic_order": "none"}, "run_times": {"this_property": ["Our DFT code, r²SCAN DFPT permittivity and Born charges with their ground state (2 atoms, 6×6×6 k-mesh, 6×6×6 k-mesh for the density and further k-points of its own for the field's response): 10 s on 4 vCPUs (AMD EPYC).", "pydefect, image-charge correction: 2 s on 4 vCPUs (Intel Xeon).", "Its runs, timed or not, include those on its reference."]}}